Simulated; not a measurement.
{"material": "Pca2₁ HfO₂(210) on P-6m2 WN(0001)", "what": "A dielectric film's permittivity, and the inverse capacitance of its ideal interface, calculated in r²SCAN+rVV10", "check_against_measurements": "The interface capacitance from this method failed its check against measurements, so it is only an ideal, abrupt interface's and shouldn't be taken for a real device's. On six measured capacitors it did worse than guessing, being about 60 m²/F too low for two of amorphous Al₂O₃, for which sapphire stood in, and from 7 too low to 9 too high for the others. The permittivities were far better than guessing, but also missed the bars that were set beforehand: the static one through a few crystals with soft modes, and the electronic one narrowly.", "cell": {"method": "Both lattices are from r²SCAN+rVV10 in VASP, and the electrode is strained to fit the film. This is the pair's smallest fit, whose faces needn't be those that would grow. The learned potential PET-MAD, with D3's dispersion, relaxed 32 placings and chose the endings and how the two lie. r²SCAN+rVV10 in our DFT code then relaxed the stack to 0.01 eV/Å, within any symmetry that it nearly had, and with the electrode's last 3 Å held where that potential left it. The DFT runs have no spin. It wasn't searched for unstable modes, and nothing tests whether the two would react.", "film": {"bulk_lattice_lengths_A": [5.223, 5.015, 5.037], "atoms": 120, "thickness_between_outer_atoms_A": 22.6, "plane_at_the_interface_before_relaxing": "2 O and 2 Hf"}, "electrode": {"bulk_lattice_lengths_A": [2.845, 2.845, 2.888], "atoms": 64, "thickness_between_outer_atoms_A": 9.9, "plane_at_the_interface_before_relaxing": "8 W", "strain_in_the_plane": "+2.2% and −0.6%"}, "shortest_distance_across": "1.97 Å, from the electrode's W to the film's O"}, "definitions": "The permittivity is along the film's normal. For a film of thickness t, 1/C per area is t/(ε ε₀) plus this one interface's inverse capacitance, and a capacitor's other interface adds its own. t counts from where the film would begin if all its atoms had the density of its middle, and each Å by which that plane is moved into the film adds 11.29/ε m²/F. A negative value only means that the film acts thinner than t. The added oxide thickness is the same quantity in Å of SiO₂. The electrode's imperfect screening is included. A small part of that, the Fermi level's rise within its bands, was worked out from its levels outside the program. Here t counts from 1.51 Å above the electrode's highest atom. Our DFT code's own output counts t from the input's dielectric_boundary, midway between the two sides, and lacks that small part, so it prints another value.", "with_relaxed_ions": {"method": "r²SCAN+rVV10, on 5×3 k-points with 0.15 eV of Gaussian smearing. A charged sheet over the film draws in 3×10¹² electrons per cm², and the values come from a straight line through the potential's change in the film. The ions relax in its field, at 0 K, with the film free along its normal and in shear but clamped in its plane. Constant forces cancel those that the first relaxation left.", "program": "Our DFT code (PAW, 500 eV)", "known_error": "The permittivity was a median of 4% from measurements at room temperature, on 39 crystals, but four of the five measured above 30 came out 18 to 110% too high. The inverse capacitance failed its check, and in trials on about 40 stacks a thicker film, a tighter relaxation or an electrode's finer k-mesh moved it by up to 0.8 m²/F, but for one that then fell into another structure.", "warnings": ["Some of these results are doubtful; see the notes after them."], "errors_from_the_lines_bend_and_any_leak_alone": {"permittivity": 0.2, "inverse_capacitance_m2_per_F": 0.09}, "static_permittivity": 19.3, "inverse_interface_capacitance_m2_per_F": -1.5, "added_oxide_thickness_A": -0.5, "notes_on_the_results": {"warnings": ["The gate stack's results may be inaccurate because the permittivity varies by 1.3% near the middle of the film. Use a thicker film of one material."]}}, "with_frozen_ions": {"method": "r²SCAN+rVV10, on 5×3 k-points with 0.15 eV of Gaussian smearing. A charged sheet over the film draws in 3×10¹² electrons per cm², and the values come from a straight line through the potential's change in the film. The ions are frozen.", "program": "Our DFT code (PAW, 500 eV)", "known_error": "The permittivity was 5% too high on average, against 36 measured crystals. This inverse capacitance wasn't compared with measurements. A k-mesh twice as fine moved it by up to 0.3 m²/F on ten electrodes. VASP repeated it within 0.5 on five of the six stacks that had a value in both codes.", "errors_from_the_lines_bend_and_any_leak_alone": {"permittivity": 0.01, "inverse_capacitance_m2_per_F": 0.08}, "electronic_permittivity": 4.69, "inverse_interface_capacitance_m2_per_F": 0.5, "added_oxide_thickness_A": 0.2}, "bulk_crystal": {"method": "The dielectric response of the film's bulk crystal in r²SCAN+rVV10, along the film's normal, at 0 K and in a fixed cell", "program": "our DFT code", "known_error": "Against measurements, the electronic value was 5% too high on average (41 crystals). The static one was a median of 5% off (43), but up to 60% too high where a mode is soft, and over three times too high in rutile.", "pressure_at_this_lattice_GPa": 0.8, "static_permittivity": 19.4, "electronic_permittivity": 4.71}, "structure": {"about": "As relaxed above. The first 120 atoms are the film's.", "cell_in_the_plane_A": [[5.037, 0.0], [0.0, 11.308]], "symbols": "O Hf Hf O O O O O O Hf Hf O O Hf Hf O O O O O O Hf Hf O O Hf Hf O O O O O O Hf Hf O O Hf Hf O O O O O O Hf Hf O O Hf Hf O O O O O O Hf Hf O O Hf Hf O O O O O O Hf Hf O O Hf Hf O O O O O O Hf Hf O O Hf Hf O O O O O O Hf Hf O O Hf Hf O O O O O O Hf Hf O O Hf Hf O O O O O O Hf Hf O N W N W N W N W N W N W N W N W N W N W N W N W N W N W N W N W N W N W N W N W N W N W N W N W N W N W N W N W N W N W N W N W", "positions_A": "1.09 8.72 40.34; 2.24 7.38 39.52; 0.33 1.67 39.70; 1.35 3.20 40.36; 1.55 0.08 39.58; 4.11 11.27 39.41; 1.10 5.77 39.38; 3.61 5.73 39.29; 3.62 2.42 38.98; 2.43 4.12 38.95; 0.32 9.79 38.84; 3.65 8.53 38.64; 1.09 1.93 37.88; 2.81 0.59 37.99; 5.01 6.03 37.69; 1.17 7.89 37.83; 1.33 4.43 37.25; 3.86 4.36 37.04; 1.52 10.41 37.15; 4.05 10.37 36.96; 3.36 6.80 36.65; 2.80 8.74 36.63; 5.17 2.88 36.30; 3.45 1.70 36.34; 0.82 6.23 35.63; 2.62 5.13 35.55; 0.22 10.59 35.28; 0.90 1.17 35.27; 1.46 8.88 35.01; 3.99 8.81 34.81; 1.42 3.59 34.76; 3.93 3.49 34.59; 3.42 11.20 34.35; 2.71 1.79 34.34; 0.19 7.29 34.04; 3.38 6.21 34.01; 0.90 10.64 33.26; 2.72 9.53 33.24; 0.18 3.71 32.93; 0.89 5.62 32.94; 1.45 2.01 32.65; 3.96 1.93 32.48; 1.45 8.03 32.47; 3.97 7.95 32.30; 3.40 4.35 32.02; 2.71 6.26 32.00; 0.20 0.44 31.71; 3.41 10.63 31.70; 0.88 3.77 30.93; 2.71 2.66 30.92; 0.19 8.16 30.63; 0.89 10.06 30.61; 1.44 6.46 30.33; 3.97 6.38 30.16; 1.45 1.17 30.14; 3.97 1.08 29.98; 3.41 8.79 29.70; 2.71 10.69 29.68; 0.19 4.88 29.38; 3.40 3.77 29.37; 0.89 8.22 28.62; 2.71 7.11 28.60; 0.19 1.30 28.31; 0.89 3.20 28.28; 1.45 10.91 28.01; 3.97 10.83 27.84; 1.45 5.61 27.82; 3.97 5.52 27.64; 3.42 1.94 27.37; 2.70 3.83 27.34; 0.19 9.32 27.07; 3.41 8.20 27.05; 0.90 1.37 26.30; 2.71 0.25 26.28; 0.20 5.74 25.97; 0.90 7.64 25.97; 1.45 4.06 25.68; 3.96 3.97 25.47; 1.44 10.05 25.53; 3.95 9.95 25.32; 3.44 6.38 25.01; 2.70 8.26 25.04; 0.19 2.46 24.75; 3.43 1.33 24.73; 0.94 5.85 23.97; 2.71 4.71 23.89; 0.20 10.18 23.68; 0.93 0.76 23.68; 1.46 8.53 23.39; 3.98 8.40 23.12; 1.45 3.18 23.22; 3.96 3.07 22.94; 3.51 10.86 22.64; 2.69 1.39 22.72; 5.24 6.87 22.39; 3.48 5.74 22.32; 0.94 10.26 21.68; 2.70 9.10 21.61; 0.23 3.31 21.33; 1.05 5.15 21.43; 1.43 1.63 21.11; 3.95 1.61 20.71; 1.50 7.59 21.00; 3.96 7.49 20.47; 3.79 4.17 20.08; 2.60 5.86 20.27; 5.12 -0.05 20.20; 3.31 10.26 20.04; 1.21 3.49 19.39; 2.67 2.13 19.19; 4.99 7.76 18.70; 0.75 9.55 19.12; 1.14 6.15 18.87; 3.68 6.08 18.01; 1.24 0.76 18.75; 3.66 0.58 17.89; 3.48 8.74 17.78; 2.31 10.37 18.09; 5.04 4.55 18.16; 3.60 3.16 17.74; 0.18 8.83 6.00; 3.57 8.83 7.12; 0.22 8.83 8.66; 3.59 8.83 10.03; 0.22 8.83 11.42; 3.56 8.82 12.87; 0.12 8.82 14.23; 3.62 8.81 15.82; 0.18 0.35 6.00; 3.57 0.35 7.12; 0.22 0.35 8.66; 3.59 0.35 10.03; 0.22 0.34 11.42; 3.55 0.36 12.88; 0.15 0.38 14.22; 3.66 0.41 15.83; 2.70 10.25 6.00; 1.05 10.24 7.12; 2.74 10.24 8.66; 1.06 10.24 10.02; 2.71 10.25 11.46; 1.05 10.24 12.90; 2.86 10.26 14.34; 1.12 10.24 15.53; 0.18 3.18 6.00; 3.57 3.18 7.12; 0.22 3.18 8.66; 3.60 3.18 10.03; 0.22 3.19 11.46; 3.57 3.17 12.86; 0.13 3.13 14.30; 3.56 3.19 15.77; 2.70 1.77 6.00; 1.05 1.76 7.12; 2.74 1.76 8.66; 1.06 1.77 10.02; 2.72 1.76 11.44; 1.06 1.76 12.88; 2.74 1.75 14.29; 1.08 1.74 15.65; 0.18 6.01 6.00; 3.57 6.00 7.12; 0.22 6.00 8.66; 3.60 6.01 10.04; 0.23 6.00 11.47; 3.59 6.01 12.88; 0.09 6.01 14.34; 3.58 6.04 15.87; 2.70 4.59 6.00; 1.05 4.59 7.12; 2.74 4.59 8.66; 1.05 4.59 10.02; 2.70 4.59 11.43; 1.07 4.59 12.93; 2.80 4.59 14.22; 1.07 4.57 15.57; 2.70 7.42 6.00; 1.05 7.42 7.12; 2.74 7.42 8.66; 1.06 7.41 10.02; 2.70 7.42 11.45; 1.06 7.41 12.92; 2.79 7.42 14.28; 1.07 7.41 15.61"}, "run_times": ["structure search with the learned potential PET-MAD and D3 (184 atoms): 472 s on 16 vCPUs (AMD EPYC).", "r²SCAN+rVV10 relaxation of the stack in our DFT code (184 atoms): 1,363 s on 32 vCPUs (AMD EPYC).", "r²SCAN+rVV10 gating of the stack with frozen ions in our DFT code (184 atoms): 972 s on 32 vCPUs (AMD EPYC).", "r²SCAN+rVV10 gating of the stack with relaxed ions in our DFT code (184 atoms): 8,402 s on 60 vCPUs (Intel Xeon).", "r²SCAN+rVV10 dielectric response of the bulk crystal in our DFT code (12 atoms): 57 s on 16 vCPUs (AMD EPYC)."]}